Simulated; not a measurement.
{"formula": "LiLuPdSi", "space_group": "F-43m", "property": "orbital make-up of the electronic states", "method": {"name": "r²SCAN, with Löwdin's projections of the states", "program": "our DFT code", "known_error": "In our tests on 61 crystals, our DFT code and VASP agreed within 0.05 eV on a centre and 1 point on a share nine times in ten, but another choice of orbitals often changes a share by 10 to 60% of itself, and typically moves a centre by 0.1 eV, or by 0.3 for an early metal's d and 0.7 for a metal's p."}, "notes": ["Our DFT code projects the states on free atoms' orbitals, made orthogonal by Löwdin's method, and our own script averages over energy, so counts and shares are approximate.", "A shell's centre is the mean energy of the middle 80% of its filled states, over all its element's atoms, and its marks are the means around their 10% and 90% points. Its count includes its share of the bonds, so a formally empty shell has one too.", "Energies are from the valence-band top, and states are counted down to −12 eV, or −17 for Lu 5d and Si 3p. A shell may have gaps between its marks, so its centre is a mean and needn't be a level. Weight in a distant band can pull a mark far out, and the centre too.", "The shares of the highest filled and the lowest empty state are means over any states that are degenerate with them. Those within 0.3 eV can differ, since a flatter band nearby can outweigh that state.", "The rest of the states lies in shells that aren't named, such as most elements' outer s, or in no orbital, as between the atoms. Most metals' empty p shells aren't projected on, so their neighbours' counts and shares take in part of that weight.", "The d shell of Lu is wide enough to take in part of the neighbours' states, so its weight in the filled states can be too high.", "r²SCAN puts Lu's filled 4f levels too high, so their centre is too shallow.", "These states are calculated without spin–orbit coupling, which would split Lu 4f.", "The remaining notes are on the crystal's structure and ground state.", "In an intermetallic compound, boride, carbide or silicide of a transition metal, the gap in r²SCAN can be too wide as well as too narrow."], "values": {"filled_shells": {"Lu 5d": {"electrons_per_atom": 2.4, "centre_eV": -2.8, "lower_mark_eV": -7.1, "upper_mark_eV": -0.7}, "Lu 4f": {"electrons_per_atom": 14.0, "centre_eV": -4.86, "lower_mark_eV": -5.0, "upper_mark_eV": -4.7}, "Pd 4d": {"electrons_per_atom": 9.2, "centre_eV": -3.96, "lower_mark_eV": -5.0, "upper_mark_eV": -2.5}, "Si 3p": {"electrons_per_atom": 3.3, "centre_eV": -2.91, "lower_mark_eV": -5.2, "upper_mark_eV": -1.0}}, "shares_within_0.3_eV_of_the_valence_band_top_percent": {"Lu 5d": 70, "Si 3p": 17, "Pd 4d": 4, "the rest": 8}, "shares_within_0.3_eV_of_the_conduction_band_bottom_percent": {"Lu 5d": 47, "Pd 4d": 22, "Si 3p": 16, "the rest": 14}, "shares_of_the_highest_filled_state_percent": {"Lu 5d": 78, "Si 3p": 13, "Pd 4d": 1, "the rest": 7}, "shares_of_the_lowest_empty_state_percent": {"Lu 5d": 39, "Pd 4d": 24, "Si 3p": 20, "the rest": 17}}, "structure": {"cell": {"a": 6.331}, "sites": [["Li", "4a", 0, 0, 0], ["Lu", "4c", 0.25, 0.25, 0.25], ["Pd", "4b", 0.5, 0.5, 0.5], ["Si", "4d", 0.75, 0.75, 0.75]], "relaxed_in": "r²SCAN", "starting_structure": "a calculated one from the Open Quantum Materials Database"}, "ground_state": {"method": "r²SCAN", "program": "our DFT code", "energy_above_hull_meV_per_atom": 54, "magnetic_order": "none"}, "run_times": {"this_property": ["Our DFT code, r²SCAN single point with density of states (4 atoms, 8×8×8 k-mesh, 15×15×15 k-mesh for the density of states): 31 s on 4 vCPUs (Intel Xeon)."]}}